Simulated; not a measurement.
{"formula": "Gd2NCl3", "space_group": "Pbcn", "property": "lattice thermal conductivity", "of": {"temperature_K": 300}, "method": {"name": "the phonons' Boltzmann equation with three-phonon, four-phonon and isotope scattering but none by spins, and wave-like tunnelling between branches, on forces from r²SCAN", "program": "The DFT code, phono3py 4.13 and FourPhonon 1.3, with our own scripts for the force constants", "known_error": "In our test of r²SCAN near 300 K on 44 crystals that are bonded in three dimensions, it lay typically 13% above single crystals' measured values and 50% above polycrystals', and one in ten was off by a factor of 2. None of those was a metal or a magnet, or held hydrogen."}, "notes": ["The crystal is taken as perfectly ordered, and any mixing of its elements on one kind of site, as in a solid solution, would usually lower the conductivity, and greatly if their masses differ widely.", "The conductivity is a mean over directions, for the perfect lattice as it is at 0 K, whether or not that survives to this temperature.", "The force constants were fitted to the forces in 58 randomly displaced supercells, with Born charges found by perturbation theory with PBEsol, on the crystal as relaxed in that.", "The forces are those of the antiferromagnetic state that was calculated, at 0 K. Heat that the spins carry is left out, and so is their scattering of phonons. That scattering would lower the lattice's part, above all where the spins are disordered. In our test at 300 K, MnF₂, MnO and MnTe, and NiO and Fe₂O₃ with a U, came out at 0.7 to 1.4 times their measured conductivities, but Cr₂O₃ at 3.4 times.", "The strongest bonds set the cubic forces' share, which says little of a loosely held atom.", "The carriers' medians are weighted by the heat that each mode carries, and that of the free path needn't be the product of the other two. These medians follow whichever modes still carry the heat, so more scattering can raise them.", "The carriers' speed along a direction is only its part that way, and the figures that name no direction are of the mean.", "Branches are counted from the lowest at each wavevector.", "The phonons' mesh has 315 wavevectors, and a listed mode's share of the heat is that of all its equivalent wavevectors together. The modes nearest Γ also stand for the longer waves that the mesh misses, so their shares, and those of the lowest frequencies, depend on the mesh.", "Tunnelling between branches is in the conductivity, and is left out of the shares of the heat and of the medians.", "An element's sites are numbered in the order in which the structure lists them.", "The heat capacity and the diffusivity too are the vibrations' alone.", "Wavevectors q are in the reciprocal axes of the conventional cell.", "The remaining notes are on the crystal's structure and ground state.", "The gap of a halide in r²SCAN is typically 25 to 35% too narrow, by our tests.", "r²SCAN can choose the wrong magnetic order, or give one to a crystal that really has none."], "structure": {"cell": {"a": 13.065, "b": 6.738, "c": 6.144}, "sites": [["Gd", "8d", 0.0916, 0.1731, 0.0069], ["N", "4c", 0, 0.9905, 0.25], ["Cl", "4c", 0, 0.4992, 0.25], ["Cl", "8d", 0.2198, 0.1382, 0.3928]], "relaxed_in": "r²SCAN", "starting_structure": "a calculated one from the Materials Project"}, "values": {"conductivity_W_per_m_K": 1.8, "conductivity_by_axis_W_per_m_K": {"a": 1.2, "b": 1.4, "c": 2.9}, "isotopically_pure_conductivity_W_per_m_K": 1.8, "conductivity_in_100_nm_grains_W_per_m_K": 1.6, "conductivity_by_axis_within_one_100_nm_grain_W_per_m_K": {"a": 0.92, "b": 1.2, "c": 2.6}, "frequency_below_which_heat_is_carried_in_100_nm_grains_cm-1": {"50%": 65, "90%": 443}, "percent_of_heat_by_the_lowest_three_branches_in_100_nm_grains": 38, "lattice_thermal_diffusivity_mm2_per_s": 1.1, "isochoric_heat_capacity_MJ_per_m3_K": 1.66, "heat_carriers": {"median_free_path_nm": 6.6, "median_speed_km_per_s": 2.3, "median_lifetime_ps": 3.5, "percent_of_heat_capacity_that_carries_half_the_heat": 2.5}, "heat_carriers_along_the_best_direction": {"median_speed_km_per_s": 2.3, "median_lifetime_ps": 2.0, "percent_of_heat_capacity_that_carries_half_the_heat": 2.5}, "heat_carriers_along_the_worst_direction": {"median_speed_km_per_s": 1.9, "median_lifetime_ps": 8.4, "percent_of_heat_capacity_that_carries_half_the_heat": 0.24}, "frequency_below_which_heat_is_carried_cm-1": {"50%": 51, "90%": 422}, "percent_of_heat_by_frequency_cm-1": {"0 to 50": 48, "50 to 100": 20, "100 to 150": 7, "150 to 200": 6, "200 to 250": 3, "250 to 300": 2, "300 to 350": 0, "350 to 400": 0, "400 to 450": 4, "450 to 500": 5, "over 500": 3}, "percent_of_heat_by_branch": {"1": 14, "2": 17, "3": 15, "4": 6, "5": 3, "6": 1, "7 to 72": 44}, "modes_that_carry_the_most_heat": [{"branch": 3, "at": "q = (1/5, 0, 0)", "equivalent_wavevectors": 2, "frequency_cm-1": 23, "speed_km_per_s": 4.4, "lifetime_ps": 35, "percent_of_heat": 3.1}, {"branch": 2, "at": "q = (1/5, 1/7, 1/9)", "equivalent_wavevectors": 8, "frequency_cm-1": 29, "speed_km_per_s": 3.0, "lifetime_ps": 13, "percent_of_heat": 2.2}, {"branch": 2, "at": "q = (1/5, 1/7, 0)", "equivalent_wavevectors": 4, "frequency_cm-1": 21, "speed_km_per_s": 2.4, "lifetime_ps": 30, "percent_of_heat": 1.8}, {"branch": 3, "at": "q = (1/5, 0, 1/9)", "equivalent_wavevectors": 4, "frequency_cm-1": 34, "speed_km_per_s": 4.1, "lifetime_ps": 11, "percent_of_heat": 1.8}, {"branch": 3, "at": "q = (0, 1/7, 0)", "equivalent_wavevectors": 2, "frequency_cm-1": 31, "speed_km_per_s": 4.3, "lifetime_ps": 13, "percent_of_heat": 1.6}, {"branch": 2, "at": "q = (1/5, 0, 1/9)", "equivalent_wavevectors": 4, "frequency_cm-1": 21, "speed_km_per_s": 2.7, "lifetime_ps": 23, "percent_of_heat": 1.6}, {"branch": 3, "at": "q = (0, 0, 1/9)", "equivalent_wavevectors": 2, "frequency_cm-1": 29, "speed_km_per_s": 4.6, "lifetime_ps": 12, "percent_of_heat": 1.5}, {"branch": 2, "at": "q = (0, 1/7, 1/9)", "equivalent_wavevectors": 4, "frequency_cm-1": 27, "speed_km_per_s": 2.8, "lifetime_ps": 16, "percent_of_heat": 1.4}], "heat_capacity_weighted_anharmonic_linewidth_percent_of_frequency": 3.8, "cubic_forces_at_classical_thermal_displacements_percent_of_harmonic": 16, "four_phonon_percent_of_heat_carrying_phonons_scattering": 10, "tunnelling_percent_of_conductivity": 16}, "ground_state": {"method": "r²SCAN", "program": "dft", "energy_above_hull_meV_per_atom": 0, "magnetic_order": "antiferromagnetic"}, "notes_on_the_results": {"notes": ["The conductivity would be 11% higher without four-phonon scattering, and 1% lower in the relaxation-time approximation.", "Our own correction for the longest sound waves, which phono3py's mesh samples poorly, gives 8% of the conductivity.", "The grains' walls are taken to scatter every phonon. The conductivity in grains includes 0.29 W/(m K) of tunnelling, which was calculated again with the walls' scattering added to the modes' widths. The values by axis within one grain include tunnelling.", "Tunnelling isn't calculated again for the mean values without four-phonon scattering and with one isotope of each element, but is held at 0.28 W/(m K).", "By the fitted force constants, the lowest optical mode at Γ is 35 cm⁻¹, moving the atoms mostly along c, with 82% of its kinetic energy on Gd and 14% on Cl (12% on Cl1); and the lowest mode of the waves that double the cell, at q = (1/2, 0, 0), is 23 cm⁻¹, moving the atoms mostly along c, with 74% of its kinetic energy on Gd and 23% on Cl (14% on Cl2). Under 40 cm⁻¹ the fit can be off by tens of cm⁻¹, and can hide a weak instability. A mode can be low because its atoms are heavy, so these shares needn't show which atom is held most loosely.", "A separate calculation of its harmonic spectrum, by frozen waves, found no imaginary mode at its own wavevectors."]}, "run_times": {"this_property": ["Drawing of randomly displaced supercells: 3 s on 4 vCPUs (Intel Xeon).", "r²SCAN single point, 62 runs (spin-polarised): from 14 s (72 atoms, 2 k-points) to 2.4 min (120 atoms, 6 k-points) on 16 vCPUs, summing to 46 min.", "PBEsol single point (24 atoms, 18 k-points, spin-polarised): 31 s on 4 vCPUs (AMD EPYC).", "PBEsol single point (24 atoms, 72 k-points, spin-polarised): 26 s on 16 vCPUs (AMD EPYC).", "PBEsol relaxation (24 atoms, 18 k-points, spin-polarised, 6 steps): 12 s on 16 vCPUs (AMD EPYC).", "PBEsol single point with band energies, 3 runs (24 atoms, 72 k-points, spin-polarised): from 23 s (bands at 25 k-points) to 58 s (bands at 76 k-points) on 16 vCPUs, summing to 2.1 min.", "PBEsol DFPT permittivity and Born charges with their ground state (24 atoms, 36 k-points, further k-points of its own for the field's response, spin-polarised): 3.0 min on 16 vCPUs (AMD EPYC).", "phono3py and FourPhonon, phonon Boltzmann transport with three-phonon scattering and randomly sampled four-phonon processes, after a fit of force constants to given forces (24 atoms, 315 three-phonon q-points): 5.4 min on 16 vCPUs (AMD EPYC).", "Together these used 15 vCPU-hours."]}}